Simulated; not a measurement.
{"formula": "Mg5PdIn2Ga2", "space_group": "P4/mbm", "property": "electric field gradients and quadrupole couplings", "method": {"name": "r²SCAN", "program": "our DFT code", "known_error": "In our tests on 74 crystals, 83 quadrupole couplings of various elements lay typically 10% from the measured ones, and within 25% four times in five, though small ones can be far off."}, "notes": ["The gradients are for atoms at rest. Vzz is the tensor's principal value of largest size. A coupling is the size of eQVzz/h, for the isotope's tabulated quadrupole moment Q (Stone, IAEA, INDC(NDS)-0833, 2021). A site's number counts its element's sites in the structure's order.", "Spin–orbit coupling is left out, which can move the gradients at and beside In. In our tests it moved some heavy elements' by next to nothing, and Bi's in Bi₂Se₃ by over half.", "The gradient at Pd is what is left of large parts that cancel. In our repeats of gradients over 0.3 × 10²¹ V/m² that passed our other checks, our DFT code's and VASP's sizes differed by over a quarter at 3 of 36 sites of Pd and 12 of 55 of Pt."], "caution": "Some of these results are doubtful; see the notes after them.", "structure": {"cell": {"a": 11.659, "c": 3.046}, "sites": [["Mg", "2c", 0, 0.5, 0.5], ["Mg", "8j", 0.0298, 0.1909, 0.5], ["Pd", "2a", 0, 0, 0], ["In", "4g", 0.1884, 0.6884, 0], ["Ga", "4g", 0.3611, 0.8611, 0]], "relaxed_in": "r²SCAN", "starting_structure": "a calculated one from the Alexandria database"}, "values": {"sites": {"Mg1": {"Vzz_1e21_V_per_m2": 2.38, "asymmetry": 0.07, "isotope": "25Mg", "quadrupole_coupling_size_MHz": 11.5, "highest_NQR_line_MHz": 3.44}, "Mg2": {"Vzz_1e21_V_per_m2": 1.82, "asymmetry": 0.67, "isotope": "25Mg", "quadrupole_coupling_size_MHz": 8.75, "highest_NQR_line_MHz": 2.44}, "Pd": {"Vzz_1e21_V_per_m2": -7.28, "asymmetry": 0.0, "isotope": "105Pd", "quadrupole_coupling_size_MHz": 116, "highest_NQR_line_MHz": 34.9}, "In": {"Vzz_1e21_V_per_m2": -6.59, "asymmetry": 0.37, "isotope": "115In", "quadrupole_coupling_size_MHz": 123, "highest_NQR_line_MHz": 20.3}, "Ga": {"Vzz_1e21_V_per_m2": 3.88, "asymmetry": 0.52, "Vzz_axis": "along c (towards a neighbouring Ga)", "isotope": "69Ga", "quadrupole_coupling_size_MHz": 16.0, "highest_NQR_line_MHz": 8.37}}}, "ground_state": {"method": "r²SCAN", "program": "our DFT code", "energy_above_hull_meV_per_atom": 77, "magnetic_order": "none"}, "notes_on_the_results": {"notes": ["At Ga, a coarser mesh of k-points changes the gradient by 9%.", "By Löwdin's projections, Ga's p orbital along the axis of Vzz holds 0.84 electrons, and the two across it 1.08 each on average. These counts move charge from anions to cations, so they compare only between sites with like neighbours, and to about 0.03 electron. In our tests such counts followed large changes of a gradient, but not always those of about 10%.", "At Mg1, Mg2, Pd and In, a coarser mesh of k-points may change the gradient by up to a quarter, or by 0.04 × 10²¹ V/m² where it is small."]}, "run_times": {"this_property": ["Our DFT code, r²SCAN single point with electric field gradients, 2 runs (20 atoms): 21 s (198 k-points) and 35 s (448 k-points) on 16 vCPUs (Intel Xeon).", "Our DFT code, r²SCAN single point (20 atoms, 198 k-points): 24 s on 16 vCPUs (Intel Xeon).", "Together these used 21 vCPU-minutes."]}}